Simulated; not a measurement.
{"formula": "KAgBiCl5", "space_group": "C2/c", "property": "orbital make-up of the electronic states", "method": {"name": "r²SCAN+rVV10, with Löwdin's projections of the states", "program": "our DFT code", "known_error": "In our tests on 61 crystals, our DFT code and VASP agreed within 0.05 eV on a centre and 1 point on a share nine times in ten, but another choice of orbitals often changes a share by 10 to 60% of itself, and typically moves a centre by 0.1 eV, or by 0.3 for an early metal's d and 0.7 for a metal's p."}, "notes": ["Our DFT code projects the states on free atoms' orbitals, made orthogonal by Löwdin's method, and our own script averages over energy, so counts and shares are approximate.", "A shell's centre is the mean energy of the middle 80% of its filled states, over all its element's atoms, and its marks are the means around their 10% and 90% points. Its count includes its share of the bonds, so a formally empty shell has one too.", "Energies are from the valence-band top, and states are counted down to −12 eV, or −17 for K 3p, Bi 6s, Bi 6p and Cl 3p. A shell may have gaps between its marks, so its centre is a mean and needn't be a level. Weight in a distant band can pull a mark far out, and the centre too.", "The shares of the highest filled and the lowest empty state are means over any states that are degenerate with them. Those within 0.3 eV can differ, since a flatter band nearby can outweigh that state.", "The rest of the states lies in shells that aren't named, such as most elements' outer s, or in no orbital, as between the atoms. Most metals' empty p shells aren't projected on, so their neighbours' counts and shares take in part of that weight.", "These states are calculated without spin–orbit coupling, which would split Bi 6p.", "The remaining notes are on the crystal's structure and ground state.", "r²SCAN+rVV10 puts Cu's and Ag's filled d levels too high, so such a compound's gap is typically 1 to 2 eV too narrow, and can close.", "With spin–orbit coupling a gap in r²SCAN+rVV10 is usually too narrow, so it needn't be nearer the real one than the gap without."], "structure": {"cell": {"a": 8.41, "b": 12.193, "c": 9.644, "beta": 107.45}, "sites": [["K", "4e", 0, 0.3692, 0.25], ["Ag", "4e", 0, 0.6707, 0.25], ["Bi", "4a", 0, 0, 0], ["Cl", "4e", 0, 0.1047, 0.25], ["Cl", "8f", 0.1339, 0.1916, 0.6177], ["Cl", "8f", 0.1817, 0.4341, 0.9706]], "relaxed_in": "r²SCAN+rVV10", "starting_structure": "a calculated one from the Alexandria database"}, "values": {"filled_shells": {"K 3p": {"electrons_per_atom": 6.0, "centre_eV": -12.23, "lower_mark_eV": -12.3, "upper_mark_eV": -12.2}, "Ag 4d": {"electrons_per_atom": 9.9, "centre_eV": -1.57, "lower_mark_eV": -3.2, "upper_mark_eV": -0.3}, "Bi 6s": {"electrons_per_atom": 2.0, "centre_eV": -9.39, "lower_mark_eV": -13.4, "upper_mark_eV": -1.9}, "Bi 6p": {"electrons_per_atom": 1.8, "centre_eV": null, "lower_mark_eV": null, "upper_mark_eV": -2.4}, "Cl 3p": {"electrons_per_atom": 5.5, "centre_eV": -2.3, "lower_mark_eV": -3.9, "upper_mark_eV": -0.7}}, "shares_within_0.3_eV_of_the_valence_band_top_percent": {"Cl 3p": 51, "Ag 4d": 45, "Bi 6s": 3, "the rest": 2}, "shares_within_0.3_eV_of_the_conduction_band_bottom_percent": {"Bi 6p": 67, "Cl 3p": 19, "the rest": 14}, "shares_of_the_highest_filled_state_percent": {"Cl 3p": 54, "Ag 4d": 41, "Bi 6s": 4, "the rest": 1}, "shares_of_the_lowest_empty_state_percent": {"Bi 6p": 68, "Cl 3p": 18, "the rest": 14}}, "ground_state": {"method": "r²SCAN+rVV10", "program": "our DFT code", "energy_above_hull_meV_per_atom": 54, "magnetic_order": "none"}, "notes_on_the_results": {"notes": ["Part of Bi 6p lies far down, among the s bands, which pull its lower mark down to −14.7 eV, and can pull its centre too, which comes out at −5.23 eV, so neither is given as a value.", "The highest energy at which K 3p holds most of the states is −12.15 eV, and the next band begins 1.95 eV above that."]}, "run_times": {"this_property": ["Our DFT code, r²SCAN+rVV10 single point with density of states (16 atoms, 48 k-points, 486-point k-mesh for the density of states): 73 s on 16 vCPUs (Intel Xeon)."]}}